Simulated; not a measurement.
{"formula": "CuCoAlSe4", "space_group": "P4_122", "property": "Bader charges", "method": {"name": "r²SCAN, with Bader's analysis of the density", "program": "our DFT code", "known_error": "In our tests on over 100 crystals, our DFT code's and VASP's mean charges of an element differed by 0.01 e in the median, and by about 0.3 e at most, in perchlorates, where our DFT code's match a calculation with all the electrons."}, "notes": ["Sites are numbered by element in the order of the structure's list, and are given only where an element's atoms differ by 0.05 e or more.", "A Bader charge is not an oxidation state: in a salt it's usually smaller, and in an alloy it also counts how the atoms share the space.", "Our own script averages the atoms' charges, and gives any maximum of the density on a bond between two like atoms of a non-metal or metalloid to those atoms.", "Electrons between the atoms, as in an electride, count as an atom's unless the density has a maximum there."], "values": {"mean_charges_e": {"Cu": 0.48, "Co": 0.61, "Al": 2.22, "Se": -0.83}, "charges_of_unlike_sites_e": {"Se1": -0.67, "Se2": -0.99}, "mean_basin_volumes_Å3": {"Cu": 14.8, "Co": 10.4, "Al": 5.4, "Se": 25.6}}, "structure": {"cell": {"a": 7.229, "c": 10.179}, "sites": [["Cu", "4c", 0.2419, 0.2419, 0.375], ["Co", "4a", 0, 0.2472, 0], ["Al", "4b", 0.5, 0.2517, 0], ["Se", "8d", 0.0186, 0.2384, 0.7658], ["Se", "8d", 0.2384, 0.4799, -0.0008]], "relaxed_in": "r²SCAN", "starting_structure": "a calculated one from the Open Quantum Materials Database"}, "ground_state": {"method": "r²SCAN", "program": "our DFT code", "energy_above_hull_meV_per_atom": 36, "magnetic_order": "none"}, "notes_on_the_results": {"notes": ["The remaining notes are on the crystal's structure and ground state.", "The ground state's Fermi level lies about 0.6 eV below a gap of about 0.7 eV, with 4 holes between them for every 28 atoms."]}, "run_times": {"this_property": ["Our DFT code, r²SCAN single point with Bader charges (28 atoms, 245 k-points): 52 s on 16 vCPUs (AMD EPYC)."]}}